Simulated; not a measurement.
{"material": "amorphous In₇₂Sn₂₈ oxide", "family": "amorphous oxide semiconductors", "design": {"base": "In", "second": "Sn", "second_percent": 28, "third": null, "third_percent": 0, "fourth": null, "fourth_percent": 0}, "nominal_atomic_percent": {"In": 27.27, "O": 62.12, "Sn": 10.61}, "method": "The learned potential PET-MAD-S 1.6 cooled 6 melts of about 102 atoms (starting temperature 3400 to 4100 K) at 75 to 250 K/ps, with its pressure corrected to DFT's, to 45% of their starting temperature, and then to 300 K in a few ps. r²SCAN+rVV10 then relaxed each glass's atoms and volume at 0 K. Springs kept the hot anions from pairing. So fast a quench leaves more disorder than a real glass has, and the composition may really crystallise or unmix. VASP then calculated the cells in r²SCAN+rVV10 at one k-point, without spin. A cell counts as relaxed if no force is over 0.15 eV/Å. A learned potential proposes how the ions follow a strain or a field, and directions in which it slides are pinned. That can leave one cell's modulus a fifth too high. The moduli are Voigt's averages, an upper bound. Neighbours are counted within 1.32 times the cation's usual distance to its three nearest anions, and their means are over the cations. The mean bond length averages each kind of bond's median. The formation energy is from the elements' crystals and molecules, whose runs had their own cutoff and k-meshes, with no correction. The electrons' responses are plain r²SCAN's. ε∞ is from our DFT code, by perturbation theory on a 3×3×3 mesh, with the cells as VASP had relaxed them. The ions' part of κ is VASP's, with Born charges from a finite field at one k-point. The spectrum is VASP's, of independent electrons on a 3×3×3 mesh, with the empty bands raised by HSE06's shift. Tauc's line is fitted where α is 30,000 to 200,000 per cm, and no gap is given where it ends well below the cells' lowest transitions. The index is at 633 nm, from our DFT code's ε∞, with that spectrum's dispersion.", "check_against_measurements": {"summary": "Against measurements on dense films and bulk glasses of oxides and oxynitrides, this method's mean error, and its root-mean-square error in a change, were: density 1% low and 5% (45 cases); Young's modulus 18% low and 21% (29 cases); index 1% high and 3% (34 cases); dielectric constant κ 3% low and 37% (76 cases); Tauc gap 13% low and 23% (31 cases, and 1 with no value). Over amorphous materials of all sorts, they were 1% high and 2% for 50 bond lengths, and 1% high and 13% for 53 coordination numbers. No formation energy or thermal conductivity was compared. Those cases had ε∞ from VASP's finite field at one k-point, so the index and κ with our DFT code's ε∞ haven't been compared with measurements.", "properties": {"density": {"bar": "met", "least_change_taken_as_resolved": "12%"}, "Young's modulus": {"bar": "missed, with an error in a change of 21% (23% among films), against a bar of 11% and 64% for predicting no change", "least_change_taken_as_resolved": "26%"}, "refractive index": {"bar": "missed, with an error in a change of 4.1% among films, against a bar of 3.5% and 19% for predicting no change", "least_change_taken_as_resolved": "7%"}, "dielectric constant κ": {"bar": "missed, with an error in a change of 37% (45% among films), against a bar of 15% and 90% for predicting no change", "least_change_taken_as_resolved": "57%"}, "mean bond length": {"bar": "missed, with an error in a change of 2.7% among films, against a bar of 2% and 22% for predicting no change", "least_change_taken_as_resolved": "4%"}, "mean coordination number": {"bar": "missed, with an error in a change of 13% (15% among films), against a bar of 10% and 69% for predicting no change", "least_change_taken_as_resolved": "17%"}}}, "density_g_per_cm3": {"mean": 6.832, "standard_error": 0.047, "cells": 6}, "youngs_modulus_gpa": {"mean": 121.269, "standard_error": 4.486, "cells": 6}, "refractive_index": {"mean": 2.191, "standard_error": 0.006, "cells": 4}, "static_dielectric_constant": {"mean": 15.395, "standard_error": 0.471, "cells": 4}, "mean_coordination": {"mean": 5.777, "standard_error": 0.063, "cells": 6}, "mean_bond_length_angstrom": {"mean": 2.138, "standard_error": 0.004, "cells": 6}, "formation_energy_ev_per_atom": {"mean": -1.784, "standard_error": 0.008, "cells": 6}, "reuss_lower_bound_on_youngs_modulus_gpa": 113.836, "neighbours": {"In": {"O": {"number": 5.75, "median_distance_angstrom": 2.167}}, "O": {"In": {"number": 2.529, "median_distance_angstrom": 2.167}, "Sn": {"number": 0.995, "median_distance_angstrom": 2.065}}, "Sn": {"O": {"number": 5.846, "median_distance_angstrom": 2.065}}}, "notes_on_the_results": {"remarks": ["1 of the 6 melts showed Bragg peaks at first, and ended amorphous only when cooled again, faster.", "HSE06's highest filled and lowest empty levels at Γ, which may be a defect's, lie 1.89, 2.04, 2.21, 2.22 eV apart in the cells. It puts the six levels on each side of the gap 1.07 eV further apart, on average, than r²SCAN does.", "No Tauc gap is given, since the fitted line ends below the cells' lowest transitions.", "The cells' own indices are 2.205, 2.198, 2.179, 2.183, and those cells' mean density is 6.891 g/cm³.", "These cells' mean spectrum absorbs at the index's wavelength (α is about 1,000 cm⁻¹), so that figure is the real part."]}, "run_times": ["r²SCAN response to a field in our DFT code, 4 runs (103 atoms): 31 to 38 s each on one H100."]}